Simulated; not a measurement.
{"formula": "LaAs2", "space_group": "P2_1/c", "property": "point defect", "of": {"defect": "P on As's site", "site": ["As", "4e", 0.4649, 0.15, 0.6704]}, "method": {"name": "HSE06 supercell at one k-point, with the atoms held where r²SCAN+rVV10 left them after a search in PBEsol, and corrected for its size", "program": "VASP 6.6.1, with our DFT code for the band gap and the permittivities, and pydefect 0.10.1 for the correction"}, "notes": ["Charges from +2 to −2 were calculated, in a supercell of 48 atoms whose images lie 11.0 Å apart. There, at one mean-value k-point, away from Γ, VASP relaxed 17 defect structures with PBEsol, and then, with r²SCAN+rVV10, the best at each charge that the defect held. A relaxation stops, often at its first step in the second functional, once it is predicted to gain under 4 meV more in the first or 8 meV in the second, and that gain is counted. One that runs out of steps may have up to 50 meV left. The size correction (after Kumagai and Oba) uses a static permittivity of 19 to 27 by axis. Of two sites it is on the one that is lowest at a charge of 0, by 0.00 eV in PBEsol. Its other charges were started only there, and on another site its levels may differ.", "VASP then ran HSE06 on one of the defect's structures and on the perfect cell, with the atoms held. Those are the states that were stable in r²SCAN or might become so, and the hybrid hasn't tested any other charge. The valence-band top is the perfect cell's highest level, moved by r²SCAN's step from its k-point to the true top, and the gap of 0.4 eV is HSE06's by our DFT code.", "An electron that might trap itself beside it wasn't sought. Only the nearest neighbours are listed, so longer bonds may be left out."], "caution": "Some of these results are doubtful; see the notes after them.", "structure": {"cell": {"a": 4.24, "b": 6.935, "c": 10.683, "beta": 106.6}, "sites": [["La", "4e", 0.0877, 0.1847, 0.361], ["As", "4e", 0.284, 0.6228, 0.4506], ["As", "4e", 0.4649, 0.15, 0.6704]], "relaxed_in": "r²SCAN+rVV10", "starting_structure": "a calculated one from the Materials Project"}, "values": {"host_band_gap_eV": 0.4, "stable_charges": [0], "transition_levels": []}, "ground_state": {"method": "r²SCAN+rVV10", "program": "our DFT code", "energy_above_hull_meV_per_atom": 0, "magnetic_order": "none"}, "notes_on_the_results": {"notes": ["The defect is neutral at every Fermi level, with no level found in the gap. No positive state was found to be stable in the gap. No negative state was found to be stable in the gap.", "Counting from the valence-band top, the study from r²SCAN+rVV10's energies, in the same gap, has no level in the gap.", "At a charge of 0, it has 1 As at 2.35 Å, where As had 1 As at 2.46 Å.", "Much of the conduction-band bottom lies on La, whose 4f levels r²SCAN+rVV10 misplaces, so the defect's levels are less sure than usual.", "The remaining notes are on the crystal's structure and ground state.", "In r²SCAN+rVV10, a gap as narrow as this crystal's is often half the real one, or less."], "on_the_method": {"known_error": "This sort of defect wasn't checked systematically, but donors' levels deeper than 0.1 eV were 0.3 eV from measured ones on average, and anion vacancies' 0.5 eV."}}, "run_times": {"this_property": ["Our DFT code, r²SCAN single point, 2 runs (12 atoms): 11 s (36 k-points) and 24 s (126 k-points) on 4 vCPUs (AMD EPYC).", "Our DFT code, r²SCAN single point with band energies, 2 runs (12 atoms, 72 k-points): 12 s (bands at 47 k-points) and 20 s (bands at 157 k-points) on 16 vCPUs (AMD EPYC).", "Our DFT code, r²SCAN single point with band energies (12 atoms, 72 k-points, bands at 10 k-points): 15 s on 4 vCPUs (AMD EPYC).", "Our DFT code, HSE06 single point with band energies (12 atoms, 48 k-points, bands at 7 k-points): 5.4 min on 16 vCPUs (Intel Xeon).", "Our DFT code, r²SCAN single point with band energies (12 atoms, 72 k-points, bands at 4 k-points): 26 s on 4 vCPUs (Intel Xeon).", "Our DFT code, r²SCAN DFPT Γ-point phonons, permittivity and Born charges with their ground state (12 atoms, 72 k-points, further k-points of its own for the field's response): 2.4 min on 16 vCPUs (Intel Xeon).", "pydefect, finite-size charge corrections, 15 runs: 2 s each on 4 vCPUs (AMD EPYC), summing to 30 s.", "Its runs, timed or not, include those on the perfect crystal, and the semilocal search for the defect's structures."]}}